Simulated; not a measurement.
{"formula": "Y4ZnSi3", "space_group": "Pmm2", "property": "Bader charges", "method": {"name": "r²SCAN, with Bader's analysis of the density", "program": "our DFT code", "known_error": "In our tests on over 100 crystals, our DFT code's and VASP's mean charges of an element differed by 0.01 e in the median, and by about 0.3 e at most, in perchlorates, where our DFT code's match a calculation with all the electrons."}, "notes": ["Sites are numbered by element in the order of the structure's list, and are given only where an element's atoms differ by 0.05 e or more.", "A Bader charge is not an oxidation state: in a salt it's usually smaller, and in an alloy it also counts how the atoms share the space.", "Our own script averages the atoms' charges, and gives any maximum of the density on a bond between two like atoms of a non-metal or metalloid to those atoms."], "caution": "Some of these results are doubtful; see the notes after them.", "structure": {"cell": {"a": 3.931, "b": 4.244, "c": 10.71}, "sites": [["Y", "1a", 0, 0, 0], ["Y", "1b", 0, 0.5, 0.4941], ["Y", "1c", 0.5, 0, 0.2775], ["Y", "1d", 0.5, 0.5, 0.78], ["Zn", "1a", 0, 0, 0.7061], ["Si", "1b", 0, 0.5, 0.2135], ["Si", "1c", 0.5, 0, 0.5625], ["Si", "1d", 0.5, 0.5, 0.0659]], "relaxed_in": "r²SCAN", "starting_structure": "a calculated one from the Alexandria database"}, "values": {"mean_charges_e": null}, "ground_state": {"method": "r²SCAN", "program": "our DFT code", "energy_above_hull_meV_per_atom": 5, "magnetic_order": "ferromagnetic", "kind_of_order_is_decided_in_this_method": false}, "notes_on_the_results": {"notes": ["A run for this analysis departs from the ground state's: a moment differs by 0.38 μB. So one of the two isn't converged, or they are in different states. For that reason its figures, which follow, don't count as the crystal's values.", "Bader charges, in e, as each element's mean: Y +1.54, Zn −1.32 and Si −1.61.", "Where an element's atoms differ, their charges by site are: Y1 +1.51, Y2 +1.57, Y3 +1.53, Y4 +1.54, Si1 −1.53, Si2 −1.76 and Si3 −1.54.", "The atoms' regions have mean volumes, in Å³, of: Y 17.3, Zn 25.7 and Si 28.0.", "The remaining notes are on the crystal's structure and ground state.", "The magnetic order is undecided, since a rougher run with opposed spins, which are slight within the atomic spheres, ended near or below parallel spins and wasn't followed up. DFT often gives a metal weak moments that the real one lacks, so this one's may not be real."]}, "run_times": {"this_property": ["Our DFT code, r²SCAN single point with Bader charges (8 atoms, 528 k-points, spin-polarised): 48 s on 16 vCPUs (AMD EPYC)."]}}